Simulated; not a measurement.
{"formula": "SrBi2Ta2O9", "space_group": "I4/mmm", "property": "core-level shift in X-ray photoemission", "of": {"line": "Bi 4f", "reference": "bismuth, in space group 166"}, "method": {"name": "r²SCAN without spin–orbit coupling, with a core electron taken out of one atom in a supercell of 126 atoms, and the valence electrons relaxed (ΔSCF). Our own script subtracts the reference crystal's result", "program": "VASP 6.6.1, with our DFT code and pydefect 0.10.1 for a charged supercell's images", "known_error": "In our tests on 16 lines of oxides with a gap, 11 shifts were 0.4 to 1.5 eV above the measured ones, by 1.1 on average, and the others, which were Ti's and those of the narrow-gap Bi₂O₂Se, were up to 0.8 below them."}, "notes": ["The hole leaves the supercell charged. The screening part includes a correction of +0.32 eV for its periodic images, with the electrons' permittivity of 5.2 to 5.6 that our DFT code gives in r²SCAN.", "Counted from the valence band's top, as the known error's measurements of such crystals are too, a shift tells as much of that top as of the atom's charge. Counted from the Fermi level, as most spectra are, the line would lie higher by up to that top's real distance from the conduction band. The top is r²SCAN's, whose error differs between kinds of state, so a small shift between two crystals with unlike tops may be the functional's.", "A positive shift is a higher binding energy than the reference's. The initial-state part is from the level's depth in the ground state, and the screening part is positive where the hole is screened less well than in the reference. Satellites, vibrations and surfaces are left out.", "The level's depth is from the crystal's own cell, and the screening part from two runs of the supercell with the same settings, with the hole and without. There the hole's atom is a species of its own, and the others may have softer PAW files.", "The reference was calculated at its measured structure.", "The remaining notes are on the crystal's structure and ground state.", "A real form can lie above another if it is made at high pressure or temperature. DFT can also misrank two forms, as r²SCAN puts rutile above anatase, and hcp Co above bcc.", "With spin–orbit coupling a gap in r²SCAN is usually too narrow, so it needn't be nearer the real one than the gap without."], "caution": "Some of these results are doubtful; see the notes after them.", "structure": {"cell": {"a": 3.905, "c": 24.673}, "sites": [["Sr", "2a", 0, 0, 0], ["Bi", "4e", 0, 0, 0.2005], ["Ta", "4e", 0, 0, 0.4138], ["O", "2b", 0, 0, 0.5], ["O", "4d", 0, 0.5, 0.25], ["O", "4e", 0, 0, 0.3377], ["O", "8g", 0, 0.5, 0.0774]], "relaxed_in": "r²SCAN", "starting_structure": "a calculated one from the Materials Project"}, "values": {"binding_energy_from_the_valence_band_top_eV": 157.73, "binding_energy_shift_eV": 0.73, "initial_state_part_eV": -0.49, "screening_part_eV": 1.22, "counted_from": "the valence band's top", "reference_counted_from": "the Fermi level"}, "ground_state": {"method": "r²SCAN", "program": "our DFT code", "energy_above_hull_meV_per_atom": 21, "magnetic_order": "none"}, "notes_on_the_results": {"notes": ["In the supercell of the reference, bismuth, the hole raises the Fermi level by 0.3 eV, so these energies may all be too low by up to that much.", "The remaining notes are on the crystal's structure and ground state.", "The crystal lies 21 meV per atom above another structure of this formula, a measured one (COD 1525918) in space group Cmc2_1.", "Without spin–orbit coupling, a wide gap in r²SCAN of an oxide of Bi is typically within about 10% of the measured edge of absorption."]}, "run_times": {"this_property": ["Our DFT code, r²SCAN DFPT permittivity and Born charges with their ground state (14 atoms, 128 k-points, further k-points of its own for the field's response): 11 s on 16 vCPUs (AMD EPYC).", "pydefect, image-charge correction: 2 s on 4 vCPUs (AMD EPYC).", "Its runs, timed or not, include those on its reference."]}}